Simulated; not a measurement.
{"formula": "Pb3O5", "space_group": "Cmce", "property": "relaxed structure and formation energy", "method": {"name": "r²SCAN", "program": "dft", "known_error": "On oxides and halides in our tests, it missed measured formation enthalpies by 0.07 eV per atom and volumes by 1% on average. Its competing phases and elements may have used any of our builds. Put on one zero, their energies agreed within 0.13 meV per atom in nine of ten, but about one magnetic run in fifty ended in another state."}, "notes": ["The values with spin–orbit coupling rest on a further run, with no atom moved. All the others leave it out. In our tests on four compounds of Pb, formation energies lay 0.12 eV per atom below measured enthalpies on average without the coupling, and 0.03 below with it.", "The hull is built from a list of measured and predicted phases of these elements, in the same method. Most of those were relaxed by a learned potential and then loosely by DFT, which in a few left the potential's cell as it was.", "Without spin–orbit coupling, which lowers free atoms of Tl, Pb, Bi and Po, the cohesive energy is too high.", "A label such as Pb1 counts that element's sites, in the structure's order.", "The formation energy is relative to fcc Pb and O₂ molecules.", "Our list of phases has no other structure of this formula, so none was compared.", "The relaxed crystal is itself among the listed phases, one from the Materials Project.", "The gap in r²SCAN is typically 20 to 30% too narrow, by our tests."], "structure": {"cell": {"a": 7.918, "b": 22.61, "c": 10.901}, "sites": [["Pb", "4a", 0, 0, 0], ["Pb", "4b", 0.5, 0, 0], ["Pb", "8e", 0.25, 0.0806, 0.25], ["Pb", "8e", 0.25, 0.2626, 0.25], ["Pb", "8e", 0.25, 0.4202, 0.25], ["Pb", "8f", 0, 0.1651, 0.0007], ["Pb", "8f", 0, 0.1739, 0.5072], ["O", "8f", 0, 0.0756, 0.1054], ["O", "8f", 0, 0.0754, 0.8361], ["O", "8f", 0, 0.0883, 0.4254], ["O", "8f", 0, 0.2434, 0.6692], ["O", "16g", 0.2029, 0.2015, 0.3931], ["O", "16g", 0.2153, 0.0085, 0.6233], ["O", "16g", 0.2236, 0.1547, 0.6255]], "relaxed_in": "r²SCAN", "before_relaxation": {"source": "a calculated one from the Materials Project", "space_group": "Cmce", "cell": {"a": 8.016, "b": 22.991, "c": 11.077}, "sites": [["Pb", "4a", 0, 0, 0], ["Pb", "4b", 0.5, 0, 0], ["Pb", "8e", 0.25, 0.0804, 0.25], ["Pb", "8e", 0.25, 0.2599, 0.25], ["Pb", "8e", 0.25, 0.4188, 0.25], ["Pb", "8f", 0, 0.1638, 0.0004], ["Pb", "8f", 0, 0.1735, 0.5067], ["O", "8f", 0, 0.0754, 0.1071], ["O", "8f", 0, 0.0785, 0.8363], ["O", "8f", 0, 0.0877, 0.424], ["O", "8f", 0, 0.2454, 0.6655], ["O", "16g", 0.2035, 0.196, 0.3876], ["O", "16g", 0.2171, 0.0101, 0.6228], ["O", "16g", 0.2267, 0.1574, 0.6252]]}}, "values": {"formation_energy_eV_per_atom": -0.999, "energy_above_hull_meV_per_atom": 53, "cohesive_energy_eV_per_atom": 3.83, "band_gap_eV": 1.29, "gap_is_direct": true, "least_direct_gap_eV": 1.29, "density_g_per_cm3": 9.55, "volume_Å3_per_atom": 15.25, "magnetic_order": "none", "formation_energy_with_spin_orbit_eV_per_atom": -0.896, "band_gap_with_spin_orbit_eV": 1.31, "least_direct_gap_with_spin_orbit_eV": 1.31, "dimensions_of_bonding": 3, "is_polar": false, "nearest_neighbours_Å": {"Pb–O": 2.06}, "neighbours": {"Pb1": "8 O (2 at 2.06, 2 at 2.47 and 4 at 2.63 Å, the nearest two 180° apart)", "Pb2 and Pb5": "6 O at 2.14 to 2.19 Å [PbO₆ octahedron, angles 77 to 103°]", "Pb3": "6 O (2 at 2.46, 2 at 2.53 and 2 at 2.76 Å) [2 more O at 3.17 Å]", "Pb4 and Pb7": "6 O at 2.12 to 2.37 Å", "Pb6": "7 O at 2.32 to 2.77 Å", "O1": "4 Pb (1 at 2.06, 1 at 2.32 and 2 at 2.53 Å)", "O2": "4 Pb (2 at 2.19, 1 at 2.47 and 1 at 2.71 Å, the nearest two 129° apart)", "O3": "4 Pb (1 at 2.13, 1 at 2.16 and 2 at 2.76 Å, the nearest two 133° apart)", "O4": "4 Pb (2 at 2.17, 1 at 2.37 and 1 at 2.77 Å)", "O5": "3 Pb (1 at 2.12, 1 at 2.13 and 1 at 2.75 Å, the nearest two 139° apart)", "O6": "4 Pb (2 at 2.14 to 2.18 and 2 at 2.46 to 2.63 Å, the nearest two 124° apart)", "O7": "4 Pb at 2.18 to 2.60 Å"}, "shortest_distances_of_other_pairs_Å": {"Pb–Pb": 3.56}, "lowest_mixture_of_other_formulas": [{"formula": "PbO2", "space_group": "P4_2/mnm", "share_of_atoms": 0.562, "formation_energy_eV_per_atom": -0.964, "structure_is_from": "the Materials Project"}, {"formula": "Pb3O4", "space_group": "P4_2/mbc", "share_of_atoms": 0.438, "formation_energy_eV_per_atom": -1.166, "structure_is_from": "the Materials Project"}], "energy_above_that_mixture_meV_per_atom": 53}, "notes_on_the_results": {"notes": ["DFT reaches this structure both by itself and after a learned potential has taken the relaxation's first steps. No distortion of lower symmetry was looked for, except any that an order of spins or orbitals brings, so the crystal may be unstable against one.", "Through its 6 to 8 O, each Pb shares edges with 4 to 12 Pb, and corners with 0 to 8 Pb.", "No moments survive from a start with parallel spins.", "The band gap is direct, at Γ."]}, "run_times": {"relaxation_and_ground_state": ["The learned potential PET-MAD, first guess at the structure, which DFT may not use (64 atoms): 20 s on 4 vCPUs (AMD EPYC).", "r²SCAN single point, 4 runs (64 atoms): from 19 s (6 k-points) to 2.0 min (48 k-points) on 4 vCPUs, summing to 4.9 min.", "r²SCAN relaxation (64 atoms, 15 k-points, 8 steps): 25 s on 16 vCPUs (AMD EPYC).", "r²SCAN relaxation (64 atoms, 6 k-points, 8 steps): 79 s on 4 vCPUs (Intel Xeon 6975P-C).", "r²SCAN single point with band energies (64 atoms, 15 k-points, bands at 38 k-points): 4 s on one H100 GPU.", "r²SCAN single point with band energies (64 atoms, 15 k-points, bands at 4 k-points): 34 s on 4 vCPUs (AMD EPYC 9R45).", "r²SCAN+SOC single point with band energies (64 atoms, 6 k-points, bands at 11 k-points): 76 s on 16 vCPUs (AMD EPYC).", "Together these used 55 vCPU-minutes and 4 s of an H100."]}}